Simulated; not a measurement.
{"reaction": "Os(PF3)4 → Os(PF3)3 + PF3", "what": "Loss of PF3 from tetrakis(trifluorophosphine)osmium as a neutral molecule, in the gas", "ligands": {"PF3": "trifluorophosphine"}, "about": "Each species is calculated as one uncharged molecule in vacuum, in its lowest form found, whatever its form in a real solid, liquid or vapour. Molecules are chosen to fill series, and some have never been made.", "series": ["Loss of PF3 from M(PF3)4 as a neutral molecule, in the gas", "Loss of PF3 from Os(PF3)ₙ as a neutral molecule, in the gas"], "method": {"program": "The DFT code, in Gaussian basis sets, with all electrons and scalar relativity (X2C).", "structures": "Shapes, conformers and spins were searched with the learned potential OrbMol-v2. The lowest few of each spin were then relaxed in PBE0-D3(BJ), which also gave the harmonic vibrations. That used x2c-TZVPPall on C and H, and the energies' basis on other atoms.", "energies": "Single points on those structures, each with a search for lower electronic states, in x2c-TZVPPall (quadruple zeta from K on) with added diffuse functions, and with no counterpoise correction. Open shells are unrestricted, and so is a singlet where that lowers it. Each species has the spin that is lowest in ωB97M-V, which is the main method. ωB97M(2) is a double hybrid. Its second-order term can fail badly for a partly filled d shell, above all in the first row.", "CCSD(T)": "On restricted Hartree–Fock orbitals, in x2c-TZVPPall, plus MP2's change on going to x2c-QZVPPall with added diffuse functions. Hf to Hg instead have cc-pwCVTZ-PP and cc-pwCVQZ-PP, with core potentials. The valence is correlated, with any shells just under it, and the rest is frozen. It isn't extrapolated to a complete basis.", "thermal_terms": "An ideal gas at 1 bar, of rigid rotors with PBE0-D3(BJ)'s unscaled harmonic vibrations. The entropy of modes under about 100 cm⁻¹ is damped by Grimme's formula. Only one conformer counts, so entropies and free energies of floppy molecules are rough. All the methods share these terms, and the spin–orbit shift.", "charges_and_bond_orders": "Intrinsic charges and spin populations come from the DFT code's own form of intrinsic atomic orbitals, and bond orders are Wiberg–Mayer indices in similar orbitals.", "spin_orbit_coupling": "Its shift is that of self-consistent two-component PBE0, in a triple-zeta basis with spin–orbit core potentials on heavy atoms. A light degenerate radical has its first-order lowering instead, and a free F, Cl or Br atom has its hydride's shift plus that lowering (an atom's from the DFT code's built-in PBE atom)."}, "check_against_measurements": "On 25 measured binding enthalpies of neutral ligands (mostly CO on transition metals, and amines and ethers on group 13), ωB97M-V is off by a mean of 13 kJ/mol (12%), and misses the marks that were set beforehand. Its changes between like molecules are 52% off, and 23 of the 27 clear ones have the right sign. The other methods' mean errors are PBE0-D3(BJ) 14% (a miss), r²SCAN-D4 17% (a miss), ωB97M(2) 27% (a miss), CCSD(T) 9.9% on 18. CCSD(T)'s leaves out 2 cases with a free Cu atom or opposed spins, withheld by a rule made after this check showed that such values can be far off.", "check_of_the_search": "Of 139 random reactions that were searched again, with 2.5 times the effort and other random starts, 0 of 263 species and 2 of 32 saddles came out over 4 kJ/mol lower. The largest fall in a barrier was 41 kJ/mol (13%). The reaction enthalpies moved by a mean of 0.1 kJ/mol (0.04%). That leaves out 1 whose repeat hadn't ended.", "doubts": ["Some of these results are doubtful; see the notes after them."], "products_less_reactants": {"enthalpy_at_298_K_kJ_per_mol": {"ωB97M-V": 218.2, "PBE0-D3(BJ)": 229.3, "r²SCAN-D4": 229.4, "ωB97M(2)": 226.7, "CCSD(T)": 213.6}, "agreement": "The 5 values agree on its sign. They span 16 kJ/mol, or 7% of ωB97M-V's.", "its_parts_kJ_per_mol": {"ωB97M-V electronic energy": 226.2, "spin–orbit shift": -1.1, "PBE0-D3(BJ) zero-point energy": -6.6, "heating to 298 K": -0.3}, "PBE0-D3(BJ)_entropy_at_298_K_J_per_mol_K": 188, "ωB97M-V_Gibbs_energy_at_1_bar_kJ_per_mol": {"298 K": 162, "500 K": 122, "700 K": 82}, "D3(BJ)_dispersion's_part_of_PBE0's_value_kJ_per_mol": 19.2}, "the_broken_bond_in_PBE0-D3(BJ)": {"ligand": "PF3", "distances_Å": {"Os–P": 2.237}, "bond_order": 0.78, "relaxed_force_constant_N_per_m": 236, "ligand's_intrinsic_charge_e": 0.14, "ligand's_Bader_charge_e": 0.02, "electronic_energy_to_part_the_unrelaxed_fragments_kJ_per_mol": 265, "their_relaxation_afterwards_kJ_per_mol": {"the rest": -26, "the ligand": -2}}, "ceilings_on_the_rate": {"method": "A rough ceiling, as no path was searched: the equilibrium constant, times the rate at which the two products would rejoin if every collision of hard spheres 5 Å across did so, and at most kT/h. A barrier to rejoining, a change of spin or the need to line up makes the real rate lower, perhaps by powers of ten. It's the forward rate alone, in the high-pressure limit, so a small molecule at a reactor's pressure can be far slower, and a surface far faster. The rates aren't checked against measurements, and an error of 10 kJ/mol changes one 8-fold at 300 °C. The methods share their entropies, whose error can be tenfold too, and isn't in the spread.", "200 °C": {"log10_of_the_rate_per_s": {"ωB97M-V": -4.4, "PBE0-D3(BJ)": -5.6, "r²SCAN-D4": -5.6, "ωB97M(2)": -5.3, "CCSD(T)": -3.9}, "spread_across_methods_in_powers_of_ten": 1.7, "in_ωB97M-V": {"set_by": "the products' parting", "ΔH_kJ_per_mol": 216, "log10_of_the_prefactor_of_exp(−ΔH/RT)_per_s": 19.4}}, "300 °C": {"log10_of_the_rate_per_s": {"ωB97M-V": -0.2, "PBE0-D3(BJ)": -1.2, "r²SCAN-D4": -1.2, "ωB97M(2)": -1.0, "CCSD(T)": 0.2}, "spread_across_methods_in_powers_of_ten": 1.4, "in_ωB97M-V": {"set_by": "the products' parting", "ΔH_kJ_per_mol": 214, "log10_of_the_prefactor_of_exp(−ΔH/RT)_per_s": 19.3}}, "400 °C": {"log10_of_the_rate_per_s": {"ωB97M-V": 2.8, "PBE0-D3(BJ)": 1.9, "r²SCAN-D4": 1.9, "ωB97M(2)": 2.1, "CCSD(T)": 3.1}, "spread_across_methods_in_powers_of_ten": 1.2, "in_ωB97M-V": {"set_by": "the products' parting", "ΔH_kJ_per_mol": 213, "log10_of_the_prefactor_of_exp(−ΔH/RT)_per_s": 19.3}}}, "species": [{"species": "Os(PF3)4", "name": "tetrakis(trifluorophosphine)osmium", "formula": "F12OsP4", "spin": "singlet", "spins_tried": ["singlet", "triplet"], "electronic_energies_of_other_low_spins_over_this_one_kJ_per_mol": {"triplet": {"ωB97M-V": 31.6, "PBE0-D3(BJ)": 29.9, "r²SCAN-D4": 26.0, "ωB97M(2)": 43.7}}, "starts_relaxed": {"by the learned potential": 22, "by DFT, until clearly higher": 7}, "in_PBE0-D3(BJ)": {"bonds_to_the_centre": [{"ligand": "PF3", "count": 2, "distances_Å": {"Os–P": 2.181}, "bond_order": 0.9, "relaxed_force_constant_N_per_m": 282, "ligand's_intrinsic_charge_e": 0.07}, {"ligand": "PF3", "count": 2, "distances_Å": {"Os–P": 2.237}, "bond_order": 0.78, "relaxed_force_constant_N_per_m": 236, "ligand's_intrinsic_charge_e": 0.14}], "angles_degrees": {"P–Os–P": [95, 126, 159]}, "centre's_charge_e": {"intrinsic": -0.41, "Bader": -0.04}, "dipole_moment_D": 1.18, "highest_filled_level_eV": -7.13, "orbital_gap_eV": 3.61, "zero_point_energy_kJ_per_mol": 114.7, "entropy_at_298_K_J_per_mol_K": 615, "strongest_harmonic_infrared_bands_[cm⁻¹,km/mol]": [[511, 288], [863, 589], [872, 382], [913, 993], [924, 592]], "atoms_Å": "Os 0.000 0.000 0.000; F -0.271 1.747 -2.651; P 0.030 0.298 -2.160; F 1.210 0.002 -3.145; F -1.081 -0.442 -2.965; F -0.567 -2.958 -1.465; P -0.417 -2.194 -0.120; F 0.757 -3.010 0.491; F -1.597 -2.876 0.626; F -2.208 1.901 1.290; P -1.681 0.434 1.319; F -1.748 0.237 2.871; F -3.020 -0.288 0.976; F 2.459 1.585 1.149; P 1.097 1.893 0.465; F 1.595 2.876 -0.630; F 0.564 2.961 1.460"}}, {"species": "Os(PF3)3", "name": "tris(trifluorophosphine)osmium", "formula": "F9OsP3", "spin": "singlet", "spins_tried": ["singlet", "triplet"], "electronic_energies_of_other_low_spins_over_this_one_kJ_per_mol": {"triplet": {"ωB97M-V": 14.2, "PBE0-D3(BJ)": 14.0, "r²SCAN-D4": 13.0, "ωB97M(2)": 31.4}}, "starts_relaxed": {"by the learned potential": 34, "by DFT, until clearly higher": 6}, "in_PBE0-D3(BJ)": {"bonds_to_the_centre": [{"ligand": "PF3", "count": 1, "distances_Å": {"Os–P": 2.107}, "bond_order": 1.28, "relaxed_force_constant_N_per_m": 408, "ligand's_intrinsic_charge_e": 0.28}, {"ligand": "PF3", "count": 2, "distances_Å": {"Os–P": 2.191}, "bond_order": 0.92, "relaxed_force_constant_N_per_m": 255, "ligand's_intrinsic_charge_e": 0.06}], "angles_degrees": {"P–Os–P": [91, 136]}, "centre's_charge_e": {"intrinsic": -0.4, "Bader": -0.04}, "dipole_moment_D": 2.08, "highest_filled_level_eV": -6.96, "orbital_gap_eV": 3.43, "zero_point_energy_kJ_per_mol": 85.6, "entropy_at_298_K_J_per_mol_K": 530, "strongest_harmonic_infrared_bands_[cm⁻¹,km/mol]": [[855, 867], [884, 346], [890, 324], [913, 468], [965, 290]], "atoms_Å": "Os 0.000 0.000 0.000; F 1.696 -1.334 2.307; P 1.759 -0.344 1.108; F 2.496 0.816 1.825; F 2.986 -0.957 0.373; F -0.398 1.437 2.830; P -1.114 0.483 1.824; F -1.699 -0.485 2.913; F -2.412 1.321 1.580; F 2.026 0.612 -2.668; P 1.113 1.139 -1.505; F 2.139 2.179 -0.958; F 0.229 2.102 -2.364"}}, {"species": "PF3", "name": "phosphorus trifluoride", "formula": "F3P", "smiles": "FP(F)F", "spin": "singlet"}], "notes_on_the_results": {"doubts": ["In ωB97M-V the triplet of Os(PF3)3 is only 14 kJ/mol higher, which is too little to be sure of its spin."]}, "run_times": ["search over shapes, conformers and spins, with the learned potential OrbMol-v2, 3 runs (4 to 17 atoms): 13 to 97 s each on 4 vCPUs (AMD EPYC).", "PBE0-D3(BJ) relaxations and vibrations, in the DFT code (17 atoms): 8,530 s on 16 vCPUs (AMD EPYC).", "single points in four functionals, with PBE0's charges and bond orders, in the DFT code, 2 runs (17 atoms): 227 to 369 s each on 16 vCPUs (AMD EPYC).", "PBE0-D3(BJ) relaxations and vibrations, in the DFT code (13 atoms): 7,260 s on 8 vCPUs (AMD EPYC).", "single points in four functionals, with PBE0's charges and bond orders, in the DFT code, 2 runs (13 atoms): 280 to 657 s each on 8 vCPUs (AMD EPYC).", "PBE0-D3(BJ) relaxations and vibrations, in the DFT code (4 atoms): 23 s on 4 vCPUs (AMD EPYC).", "single points in four functionals, with PBE0's charges and bond orders, in the DFT code (4 atoms): 13 s on 4 vCPUs (AMD EPYC).", "PBE0 single points without and with spin–orbit coupling, in the DFT code, 2 runs (13 to 17 atoms): 55 to 69 s each on 8 vCPUs (AMD EPYC).", "CCSD(T) in a triple-zeta basis, and MP2 in a quadruple-zeta one, in the DFT code, 2 runs (13 to 17 atoms): 43 to 68 s each on one H200.", "PBE0 single points without and with spin–orbit coupling, in the DFT code (4 atoms): 4 s on 4 vCPUs (AMD EPYC).", "CCSD(T) in a triple-zeta basis, and MP2 in a quadruple-zeta one, in the DFT code (4 atoms): 8 s on 4 vCPUs (AMD EPYC).", "PBE0-D3(BJ) single points of the two unrelaxed fragments, in the DFT code (13 atoms): 107 s on 8 vCPUs (AMD EPYC)."]}